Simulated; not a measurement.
{"formula": "Ba3Pd4Bi4", "space_group": "Immm", "property": "orbital make-up of the electronic states", "method": {"name": "r²SCAN+rVV10, with Löwdin's projections of the states", "program": "our DFT code", "known_error": "In our tests on 61 crystals, our DFT code and VASP agreed within 0.05 eV on a centre and 1 point on a share nine times in ten, but another choice of orbitals often changes a share by 10 to 60% of itself, and typically moves a centre by 0.1 eV, or by 0.3 for an early metal's d and 0.7 for a metal's p."}, "notes": ["Our DFT code projects the states on free atoms' orbitals, made orthogonal by Löwdin's method, and our own script averages over energy, so counts and shares are approximate.", "A shell's centre is the mean energy of the middle 80% of its filled states, over all its element's atoms, and its marks are the means around their 10% and 90% points. Its count includes its share of the bonds, so a formally empty shell has one too.", "Energies are from the Fermi level, and states are counted down to −12 eV, or −17 for Ba 5p, Bi 6s and Bi 6p. A shell may have gaps between its marks, so its centre is a mean and needn't be a level. Weight in a distant band can pull a mark far out, and the centre too.", "Densities of states are of both spins, and are converged to about 5%, except beside narrow peaks and in dips. Those at the Fermi level are averaged over about 0.1 eV, so beside a steep edge they take in its tail.", "The rest of the states lies in shells that aren't named, such as most elements' outer s, or in no orbital, as between the atoms. Most metals' empty p shells aren't projected on, so their neighbours' counts and shares take in part of that weight.", "The empty d shell of Ba is projected on for the shares, and not for the counts.", "The d shell of Ba is wide enough to take in part of the neighbours' states, so its weight at the Fermi level can be too high.", "These states are calculated without spin–orbit coupling, which would split Ba 5p and Bi 6p."], "values": {"filled_shells": {"Ba 5p": {"electrons_per_atom": 6.0, "centre_eV": -13.66, "lower_mark_eV": -13.9, "upper_mark_eV": -13.1}, "Pd 4d": {"electrons_per_atom": 9.5, "centre_eV": -2.73, "lower_mark_eV": -3.9, "upper_mark_eV": -1.5}, "Bi 6s": {"electrons_per_atom": 1.8, "centre_eV": -10.98, "lower_mark_eV": -11.9, "upper_mark_eV": -7.2}, "Bi 6p": {"electrons_per_atom": 3.9, "centre_eV": -2.54, "lower_mark_eV": -4.5, "upper_mark_eV": -0.5}}, "states_at_the_fermi_level_per_eV_per_atom": 0.44, "mean_states_per_eV_per_atom_in_ranges_from_the_fermi_level": {"−1.5 to 0 eV": 0.66, "−0.3 to 0 eV": 0.51, "0 to 0.3 eV": 0.47, "0 to 1.5 eV": 0.38}, "shares_at_the_fermi_level_percent": {"Bi 6p": 44, "Pd 4d": 25, "Ba 5d": 22, "Bi 6s": 2, "the rest": 7}, "states_at_the_fermi_level_per_eV_per_atom_of_its_element": {"Ba 5d": 0.35, "Pd 4d": 0.31, "Bi 6s": 0.026, "Bi 6p": 0.53}}, "structure": {"cell": {"a": 4.822, "b": 4.839, "c": 27.271}, "sites": [["Ba", "2a", 0, 0, 0], ["Ba", "4j", 0.5, 0, 0.1525], ["Pd", "4i", 0, 0, 0.2493], ["Pd", "4j", 0.5, 0, 0.3992], ["Bi", "4i", 0, 0, 0.4437], ["Bi", "4j", 0.5, 0, 0.2996]], "relaxed_in": "r²SCAN+rVV10", "starting_structure": "a calculated one from the Alexandria database"}, "ground_state": {"method": "r²SCAN+rVV10", "program": "our DFT code", "energy_above_hull_meV_per_atom": 13, "magnetic_order": "none"}, "notes_on_the_results": {"notes": ["Within 1.5 eV of the Fermi level the density of states, per eV and atom and averaged over about 0.1 eV, is highest (0.88) at −1.05 eV. Within 1.5 eV of the Fermi level it is lowest (0.25) at +0.85 eV."]}, "run_times": {"this_property": ["Our DFT code, r²SCAN+rVV10 single point with density of states, 2 runs (11 atoms, 8×8×8 k-mesh, 14×14×14 k-mesh for the density of states): 75 to 80 s each on 16 vCPUs (AMD EPYC).", "Of these, the runs added for the analysis of the shells (methods run: r²SCAN+rVV10) used 21 vCPU-minutes.", "Of these, the runs added for the analysis of the Fermi level (methods run: r²SCAN+rVV10) used 20 vCPU-minutes.", "A calculation may also rest on runs that weren't added for it."]}}